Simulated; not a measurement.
{"material": "amorphous SiO₂/largely crystalline HfO₂ with an oxide layer of 75% Ge and 25% Nb", "family": "dipole layers between amorphous silica and largely crystalline hafnia", "design": {"dopant": "Nb", "codopant": "Ge", "share": 75}, "added_cations_1e14_per_cm2": {"Ge": 5.44, "Nb": 1.81}, "method": "Learned potentials made this structure. NEP89 quenched the two films, and PET-MAD relaxed them, and then, with every mass set to 25 u, melted the middle of the stack at 5000 K, held it at 3200 K for 4.5 ps, cooled it to 1400 K in 9 ps and then to 100 K, and relaxed it. r²SCAN at 500 eV (PAW, Γ point, dipole correction) then relaxed it for up to 12 steps, towards 0.12 eV/Å. Atoms tagged 0 stayed where the potentials put them, and those tagged 2 moved as one body. The undoped stacks' and crystalline oxides' values were calculated beforehand in the DFT code, with the same PAW files. A threshold shift is the vacuum step of a blank, which is the same stack with a layer of HfO₂, less this stack's.", "check_against_measurements": "This method missed its check: for six elements, differences between mean shifts were 0.32 V off, where 0.25 was allowed and predicting no change gives 0.44. That supports a large change's direction, and not its size. The other quantities are unchecked. No measured shift was compared for Ge. No measured shift was compared for Nb.", "limits": "There is no silicon channel, gate metal or fixed charge, and the layer was put at the interface by hand. The potentials have no explicit long-range electrostatics. PET-MAD's energies favour large dipoles more than r²SCAN's do, so it probably exaggerates differences between layers. The slab's free faces can set its gap. The melt's height is fixed by an assumed volume for each oxide, which the added thickness mostly repeats.", "note": "This is one small glass. Its step scatters from glass to glass by 0.6 to 1.2 V, depending on the layer, so only the mean of many is a prediction. A state's shares are as the DFT code divides it among the atoms, and another division would give other shares.", "zero_of_the_shifts": "The blank only adds HfO₂ to HfO₂, which should shift nothing, yet its vacuum step lies 0.26 ± 0.05 V from that of the stack with no layer, for an unknown cause. So the zero of these shifts is unsure by about that much, and those from the blank were mostly more negative than the measured ones. This layer's mean shift is negative from the blank and positive from the stack with no layer, so the calculation doesn't show which way it moves a threshold.", "threshold_shift_of_all_cells_V": {"mean": -0.084, "standard_error": 0.078, "cells": 128, "mean_from_the_stack_with_no_layer": 0.18}, "r2SCAN": {"vacuum_step_hafnia_less_silica_eV": -1.654, "slab_gap_eV": 3.778, "highest_filled_state_shares": {"Si": 0.02, "O": 0.97, "Hf": 0.0, "Ge": 0.0, "Nb": 0.01}, "lowest_empty_state_shares": {"Si": 0.02, "O": 0.46, "Hf": 0.07, "Ge": 0.17, "Nb": 0.28}, "threshold_shift_V": -0.488, "largest_force_left_eV_per_angstrom": 0.058, "dopants": {"Ge": {"effective_coordination_number": 4.1, "oxygen_bond_angstrom": 1.762, "share_of_its_oxygens_on_Si": 0.33, "share_of_its_oxygens_on_Hf": 0.38}, "Nb": {"effective_coordination_number": 4.49, "oxygen_bond_angstrom": 1.909, "share_of_its_oxygens_on_Si": 0.4, "share_of_its_oxygens_on_Hf": 0.1}}, "Si_O_Si_bridges": 42, "oxygens_on_one_Si": 12, "O_O_bonds": 0}, "structure_from_the_learned_potentials": {"cell_angstrom": [10.5, 10.5, 29.0], "elements": "Si Si O O O Si O Si Si O O Si O O Si O O O O O O Si O O Si Si Si Si O O O Si O O O O Si O Si O O O O O Si O O O Si O O Si O Si O O Si O O O Si O Si O O O O O Si O Si O Hf O Hf O O O O O O O O O Hf Hf Hf Hf O O O O O O O Hf Hf Hf O O O O O Hf Hf O O O O Hf O Hf O O O Hf O Hf Hf O Hf O O Hf O O O O Hf Hf Hf O Hf O O O O O Hf O Hf O O O O O Ge O Nb O O O O Nb O O Ge O Ge O O Ge Ge Ge O O O O O", "tags": "1101001110111000010010110100001001100010000000110111110001011111001110111111111111212121212221121122212222212222121221221212122121211121211112221111111111111111111111111", "positions_angstrom": [[1.75, 5.234, 11.402], [5.735, 7.538, 9.353], [6.332, 1.3, 5.031], [3.658, 3.83, 13.901], [5.314, 8.679, 8.238], [4.929, 1.329, 5.884], [5.742, 6.122, 16.881], [9.438, 3.077, 9.492], [3.435, 1.022, 11.014], [9.841, 3.925, 6.758], [10.028, 3.519, 10.908], [8.939, 0.969, 11.292], [2.29, 5.254, 9.869], [1.359, 10.039, 5.277], [8.41, 9.022, 7.225], [3.289, 8.158, 5.458], [5.456, 6.79, 6.254], [8.888, 1.56, 9.759], [3.045, 9.826, 7.47], [9.927, 9.384, 6.796], [4.493, 6.63, 9.856], [8.284, 3.799, 7.219], [7.228, 0.343, 14.504], [10.413, 1.293, 11.953], [10.483, 0.13, 5.922], [9.795, 6.925, 12.121], [7.74, 1.018, 5.805], [6.879, 6.454, 6.948], [4.402, 2.863, 5.964], [0.426, 1.409, 6.793], [2.027, 1.69, 10.548], [3.821, 6.833, 6.237], [3.861, 0.31, 5.194], [5.984, 2.564, 13.758], [3.662, 6.308, 15.171], [8.003, 7.577, 6.62], [0.567, 2.962, 7.184], [3.082, 6.84, 7.715], [0.829, 2.511, 11.327], [7.867, 2.301, 6.792], [8.279, 9.181, 8.817], [9.19, 0.723, 5.051], [6.716, 6.516, 8.568], [3.444, 5.372, 5.61], [4.472, 10.071, 8.244], [1.948, 3.514, 6.61], [0.84, 3.161, 14.556], [4.139, 0.192, 9.767], [2.856, 9.693, 5.84], [0.408, 6.074, 11.346], [7.727, 1.597, 12.148], [3.449, 5.792, 8.912], [6.507, 8.315, 10.539], [9.985, 2.543, 15.294], [8.104, 3.951, 8.811], [0.556, 2.949, 8.802], [3.469, 4.04, 6.56], [3.012, 0.037, 12.238], [7.447, 10.14, 6.587], [9.077, 6.063, 13.296], [7.415, 1.783, 13.717], [5.665, 0.602, 16.639], [4.838, 3.278, 12.837], [1.68, 3.714, 11.996], [3.98, 4.497, 8.065], [5.157, 0.792, 7.418], [4.368, 2.223, 11.679], [8.625, 9.901, 11.271], [6.015, 10.18, 15.343], [7.414, 4.981, 6.524], [8.092, 8.699, 10.358], [10.402, 8.082, 13.125], [7.774, 6.299, 19.842], [7.774, 7.663, 18.326], [7.879, 1.026, 19.781], [3.16, 1.783, 15.583], [9.522, 2.41, 20.291], [1.986, 9.475, 14.772], [7.838, 10.158, 18.195], [10.36, 0.975, 15.523], [4.232, 4.743, 18.415], [9.48, 5.189, 20.133], [2.466, 9.444, 23.961], [6.004, 5.237, 20.09], [2.464, 2.76, 22.435], [2.36, 3.713, 18.704], [5.964, 8.008, 22.441], [9.455, 8.805, 18.374], [4.214, 6.605, 21.955], [5.828, 2.481, 20.196], [9.466, 9.44, 23.966], [7.714, 9.127, 22.148], [2.464, 1.384, 23.908], [9.435, 7.746, 20.256], [3.848, 2.046, 18.238], [4.216, 0.094, 23.533], [2.472, 8.824, 18.599], [9.524, 3.696, 18.522], [2.465, 6.634, 23.91], [0.715, 9.127, 22.145], [0.717, 6.606, 21.954], [1.28, 10.137, 17.56], [0.714, 3.877, 22.142], [5.964, 2.76, 22.435], [7.716, 0.093, 23.534], [2.462, 4.192, 23.962], [7.713, 6.607, 21.954], [0.739, 4.896, 18.38], [4.213, 1.356, 21.951], [7.715, 5.344, 23.534], [0.717, 1.355, 21.95], [9.465, 2.759, 22.435], [9.626, 3.401, 16.572], [5.966, 4.188, 23.964], [9.733, 10.368, 19.699], [4.214, 5.344, 23.536], [7.716, 1.355, 21.951], [6.186, 9.057, 18.497], [0.715, 5.343, 23.533], [9.465, 6.63, 23.908], [0.799, 1.118, 19.877], [4.215, 3.878, 22.147], [2.553, 7.72, 20.319], [9.465, 8.009, 22.439], [2.408, 10.378, 19.996], [4.218, 9.13, 22.144], [9.465, 1.379, 23.904], [5.586, 3.352, 16.65], [2.466, 8.01, 22.438], [4.253, 0.912, 19.88], [0.716, 0.094, 23.531], [8.332, 6.682, 15.871], [4.21, 6.264, 19.898], [9.985, 8.801, 16.128], [5.964, 9.438, 23.969], [4.269, 9.729, 18.418], [9.465, 4.19, 23.962], [2.524, 2.448, 20.342], [6.204, 3.769, 18.574], [6.104, 6.75, 14.068], [0.686, 6.292, 19.872], [5.966, 1.378, 23.902], [7.715, 3.878, 22.145], [5.962, 6.629, 23.91], [2.761, 5.949, 12.393], [7.767, 2.403, 18.414], [2.464, 3.34, 15.083], [8.675, 2.564, 14.334], [9.893, 7.099, 14.791], [5.824, 7.771, 20.1], [2.467, 5.169, 20.174], [8.898, 7.412, 10.862], [6.322, 8.75, 16.137], [4.32, 6.225, 13.416], [3.962, 8.052, 13.009], [2.764, 4.3, 16.562], [3.982, 5.739, 16.819], [0.717, 6.147, 15.323], [3.314, 9.538, 13.614], [7.826, 4.903, 18.321], [3.52, 7.08, 17.97], [6.667, 6.992, 15.668], [0.736, 10.041, 15.879], [4.572, 1.966, 16.615], [5.245, 4.776, 12.375], [4.714, 10.167, 14.432], [0.814, 2.375, 18.372], [0.706, 7.706, 18.411], [6.093, 10.464, 19.997]]}, "structure_after_r2SCAN": {"cell_angstrom": [10.5, 10.5, 29.0], "elements": "Si Si O O O Si O Si Si O O Si O O Si O O O O O O Si O O Si Si Si Si O O O Si O O O O Si O Si O O O O O Si O O O Si O O Si O Si O O Si O O O Si O Si O O O O O Si O Si O Hf O Hf O O O O O O O O O Hf Hf Hf Hf O O O O O O O Hf Hf Hf O O O O O Hf Hf O O O O Hf O Hf O O O Hf O Hf Hf O Hf O O Hf O O O O Hf Hf Hf O Hf O O O O O Hf O Hf O O O O O Ge O Nb O O O O Nb O O Ge O Ge O O Ge Ge Ge O O O O O", "tags": "1101001110111000010010110100001001100010000000110111110001011111001110111111111111212121212221121122212222212222121221221212122121211121211112221111111111111111111111111", "positions_angstrom": [[1.812, 5.227, 11.408], [5.746, 7.545, 9.353], [6.332, 1.3, 5.031], [3.824, 3.808, 13.869], [5.314, 8.679, 8.238], [4.929, 1.329, 5.884], [5.964, 6.077, 16.847], [9.446, 3.083, 9.49], [3.492, 0.981, 11.028], [9.841, 3.925, 6.758], [10.05, 3.504, 10.908], [8.992, 0.964, 11.248], [2.338, 5.23, 9.875], [1.359, 10.039, 5.277], [8.41, 9.022, 7.225], [3.289, 8.158, 5.458], [5.456, 6.79, 6.254], [8.916, 1.554, 9.72], [3.045, 9.826, 7.47], [9.927, 9.384, 6.796], [4.506, 6.638, 9.854], [8.284, 3.799, 7.219], [7.416, 0.316, 14.435], [10.476, 1.261, 11.89], [10.483, 0.13, 5.922], [9.875, 6.933, 12.091], [7.74, 1.018, 5.805], [6.879, 6.454, 6.948], [4.402, 2.863, 5.964], [0.426, 1.409, 6.793], [2.104, 1.682, 10.561], [3.821, 6.833, 6.237], [3.861, 0.31, 5.194], [6.136, 2.559, 13.755], [3.854, 6.226, 15.153], [8.003, 7.577, 6.62], [0.567, 2.962, 7.184], [3.082, 6.84, 7.715], [0.877, 2.506, 11.298], [7.867, 2.301, 6.792], [8.279, 9.181, 8.817], [9.19, 0.723, 5.051], [6.716, 6.516, 8.568], [3.444, 5.372, 5.61], [4.472, 10.071, 8.244], [1.948, 3.514, 6.61], [1.045, 3.055, 14.521], [4.172, 0.163, 9.77], [2.856, 9.693, 5.84], [0.48, 6.079, 11.311], [7.826, 1.652, 12.114], [3.469, 5.796, 8.91], [6.534, 8.297, 10.545], [10.187, 2.449, 15.254], [8.104, 3.951, 8.811], [0.556, 2.949, 8.802], [3.469, 4.04, 6.56], [3.083, -0.033, 12.237], [7.447, 10.14, 6.587], [9.18, 6.057, 13.262], [7.571, 1.78, 13.694], [5.859, 0.477, 16.57], [4.985, 3.226, 12.802], [1.712, 3.705, 11.988], [3.98, 4.497, 8.065], [5.157, 0.792, 7.418], [4.468, 2.138, 11.707], [8.622, 9.91, 11.266], [6.225, 10.093, 15.254], [7.414, 4.981, 6.524], [8.113, 8.695, 10.356], [10.526, 8.065, 13.096], [8.027, 6.158, 19.788], [8.033, 7.538, 18.283], [8.132, 0.882, 19.732], [3.389, 1.715, 15.519], [9.792, 2.258, 20.248], [2.237, 9.385, 14.812], [8.084, 10.03, 18.135], [10.558, 0.874, 15.473], [4.499, 4.622, 18.367], [9.738, 5.048, 20.09], [2.739, 9.269, 23.915], [6.265, 5.081, 20.053], [2.737, 2.585, 22.39], [2.624, 3.588, 18.674], [6.237, 7.834, 22.395], [9.699, 8.68, 18.333], [4.487, 6.431, 21.909], [6.095, 2.32, 20.146], [9.739, 9.265, 23.92], [7.987, 8.953, 22.102], [2.737, 1.209, 23.862], [9.697, 7.592, 20.214], [4.108, 1.915, 18.186], [4.489, -0.08, 23.487], [2.717, 8.7, 18.567], [9.784, 3.569, 18.494], [2.738, 6.459, 23.865], [0.988, 8.952, 22.099], [0.99, 6.432, 21.908], [1.508, 10.049, 17.553], [0.987, 3.702, 22.097], [6.238, 2.586, 22.39], [7.989, -0.082, 23.488], [2.735, 4.018, 23.916], [7.986, 6.433, 21.909], [1.004, 4.774, 18.348], [4.486, 1.182, 21.906], [7.988, 5.169, 23.488], [0.99, 1.181, 21.904], [9.738, 2.585, 22.389], [9.871, 3.297, 16.545], [6.239, 4.014, 23.919], [9.982, 10.23, 19.658], [4.487, 5.169, 23.49], [7.989, 1.181, 21.905], [6.436, 8.919, 18.438], [0.988, 5.168, 23.487], [9.738, 6.456, 23.862], [1.059, 0.974, 19.819], [4.488, 3.703, 22.102], [2.818, 7.576, 20.276], [9.738, 7.835, 22.394], [2.664, 10.23, 19.965], [4.491, 8.955, 22.098], [9.738, 1.205, 23.858], [5.839, 3.244, 16.604], [2.739, 7.835, 22.392], [4.508, 0.759, 19.828], [0.989, -0.08, 23.486], [8.534, 6.588, 15.83], [4.474, 6.123, 19.856], [10.222, 8.71, 16.114], [6.237, 9.263, 23.924], [4.518, 9.591, 18.373], [9.738, 4.016, 23.917], [2.792, 2.291, 20.293], [6.461, 3.63, 18.534], [6.27, 6.582, 14.0], [0.949, 6.158, 19.825], [6.239, 1.203, 23.857], [7.988, 3.703, 22.1], [6.235, 6.454, 23.865], [2.832, 5.917, 12.414], [8.03, 2.268, 18.377], [2.659, 3.27, 15.059], [8.864, 2.509, 14.314], [10.084, 7.031, 14.75], [6.088, 7.619, 20.05], [2.739, 5.024, 20.142], [8.957, 7.433, 10.854], [6.561, 8.655, 16.013], [4.447, 6.133, 13.37], [4.142, 7.977, 12.971], [2.993, 4.198, 16.541], [4.217, 5.64, 16.781], [0.914, 6.048, 15.208], [3.498, 9.464, 13.579], [8.076, 4.775, 18.273], [3.738, 6.949, 17.944], [6.87, 6.88, 15.575], [0.958, 9.967, 15.871], [4.806, 1.871, 16.549], [5.341, 4.712, 12.265], [4.934, 10.102, 14.323], [1.076, 2.256, 18.332], [0.959, 7.593, 18.379], [6.351, 10.309, 19.939]]}, "run_times": ["melt and quench of 2 cells with the learned potential PET-MAD, 64 runs (169 atoms): 3,325 to 6,371 s each on 4 vCPUs (AMD EPYC, Intel Xeon).", "r²SCAN relaxation, 128 runs (169 atoms): 109 to 1,990 s each on 16 vCPUs (AMD EPYC, Intel Xeon).", "HSE06 single point, 4 runs (169 atoms): 419 to 728 s each on 16 vCPUs (AMD EPYC, Intel Xeon)."]}